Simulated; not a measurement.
{"formula": "Ag6Mo10O33", "space_group": "P-1", "property": "the electronic and static permittivities, Born charges and optical vibrations at Γ", "method": {"name": "the dielectric response, starting from the crystal as relaxed in HSE06+D3", "program": "our DFT code", "run_in": "HSE06+D3", "as_run": ["Our DFT code calculated the response to a field and the vibrations at Γ by perturbation theory in HSE06+D3, for the relaxed crystal. The force constants come from a coarser k-mesh than usual, and are corrected by the change that r²SCAN shows between the two."], "by_quantity": ["birefringence: HSE06+D3, of the electrons alone, at long wavelengths; in size", "refractive index: HSE06+D3, of the electrons alone, at long wavelengths"], "in_general": "Perturbation theory gives the electronic permittivity and, except in most magnets, the Born charges. Where it can't take the ground state's functional, another stands in. Harmonic vibrations give the ions' part. Against measurements, r²SCAN's electronic permittivity was typically 5% off (HSE06's 2%), at worst 31% high or 66% low, and the top frequency 3%. Across 120 crystals, r²SCAN's static permittivity was typically 4% off below 20, and 21% above. Our DFT code gives the electrons' response and force constants. A repeat uses VASP. Our own scripts take slopes where runs give only forces or Berry phases, impose symmetry and sum rules, find the modes, and apply Gonze and Lee's formulas."}, "notes": ["Our DFT code calculated the response to a field and the vibrations at Γ by perturbation theory in HSE06+D3, for the relaxed crystal. The force constants come from a coarser k-mesh than usual, and are corrected by the change that r²SCAN shows between the two."], "caution": "Some of these results are doubtful; see the notes after them.", "values": {"electronic_permittivity": 4.3, "static_permittivity": null, "refractive_index": 2.075, "birefringence": 0.131, "lowest_optical_vibration_at_Γ_in_cm⁻¹": 18, "highest_vibration_at_Γ_without_the_longitudinal_shift_in_cm⁻¹": 1034, "highest_vibration_at_Γ_with_the_longitudinal_shift_in_cm⁻¹": 1039}, "structure": {"cell": {"a": 7.487, "b": 8.209, "c": 11.249, "alpha": 82.63, "beta": 77.42, "gamma": 73.71}, "sites": [["Ag", "2i", 0.1603, 0.4799, 0.2089], ["Ag", "2i", 0.3464, 0.0104, 0.2501], ["Ag", "2i", 0.462, 0.467, 0.7628], ["Mo", "2i", 0.0728, 0.7665, 0.5094], ["Mo", "2i", 0.1445, 0.2029, 0.9707], ["Mo", "2i", 0.1818, 0.0016, 0.683], ["Mo", "2i", 0.295, 0.799, 0.9864], ["Mo", "2i", 0.4309, 0.2263, 0.4889], ["O", "1a", 0, 0, 0], ["O", "2i", 0.0299, 0.0077, 0.3776], ["O", "2i", 0.0427, 0.6258, 0.6307], ["O", "2i", 0.0977, 0.1714, 0.7711], ["O", "2i", 0.113, 0.6708, 0.0222], ["O", "2i", 0.1728, 0.209, 0.1167], ["O", "2i", 0.1817, 0.6502, 0.3884], ["O", "2i", 0.1841, 0.1757, 0.5167], ["O", "2i", 0.218, 0.8298, 0.7869], ["O", "2i", 0.2445, 0.3546, 0.8895], ["O", "2i", 0.2961, 0.8263, 0.5324], ["O", "2i", 0.3315, 0.7984, 0.1315], ["O", "2i", 0.3463, 0.0081, 0.9218], ["O", "2i", 0.3881, 0.3798, 0.5846], ["O", "2i", 0.401, 0.3284, 0.3494], ["O", "2i", 0.4426, 0.015, 0.6201], ["O", "2i", 0.4896, 0.656, 0.9184]], "relaxed_in": "HSE06+D3", "starting_structure": "a calculated one from the Materials Project"}, "notes_on_the_results": {"notes": ["Electronic permittivity ε∞, with the ions held: principal values of 3.98, 4.42 and 4.52, with a mean of 4.30. Well below the gap and above the vibrations, the mean gives a refractive index of 2.075, and the birefringence is 0.131.", "Born charges in e, as means over directions, with their range over an element's sites: Ag +1.36 to +1.63, Mo +4.92 to +5.63, O −2.74 to −1.34.", "The static permittivity is too unsure to count as a result. A polar vibration, at 18 cm⁻¹, is too near zero to tell whether the crystal would distort, since for such a vibration a real frequency under 20 cm⁻¹ can't be told from an imaginary one. As calculated, the static permittivity would be principal values of 11.6, 16.2 and 49.4, with a mean of 25.7. The polar vibrations' mean frequency, weighted by what each adds and taken over inverse squares, is only roughly 26 cm⁻¹.", "Optical vibrations at Γ, without the longitudinal shift, run from 18 to 1034 cm⁻¹, and number 144. The lowest one's kinetic energy is 77% Ag, 12% Mo and 11% O, and the highest one's 89% O and 11% Mo. With the field that a long polar wave brings, the highest frequency in any direction is 1039 cm⁻¹."], "on_the_method": {"caveats": ["The static permittivity is too unsure to count as a result. A polar vibration, at 18 cm⁻¹, is too near zero to tell whether the crystal would distort, since for such a vibration a real frequency under 20 cm⁻¹ can't be told from an imaginary one."]}}, "run_times": {"this_calculation": ["Our DFT code, HSE06+D3 DFPT Γ-point phonons with their ground state (49 atoms, 8 k-points): 70 min on 32 vCPUs (AMD EPYC).", "Our DFT code, r²SCAN DFPT Γ-point phonons with their ground state, 2 runs (49 atoms): 1.9 min (8 k-points) and 17 min (32 k-points) on 16 vCPUs.", "Our DFT code, HSE06 single point (49 atoms, 12 k-points): 57 s on 16 vCPUs (AMD EPYC).", "Our DFT code, HSE06 DFPT permittivity and Born charges with their ground state (49 atoms, 12 k-points): 21 min on 32 vCPUs (AMD EPYC).", "Together these used 54 vCPU-hours."]}}